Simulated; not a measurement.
{"formula": "SrAlSiH", "space_group": "P3m1", "property": "phonon spectrum", "method": {"name": "harmonic phonons by finite displacements in r²SCAN", "program": "The DFT code for the forces and phonopy 4.13 for the interpolation, with our own scripts for the force constants and sums", "known_error": "In our tests of r²SCAN on insulators without moments, the highest optical frequency at Γ, without any longitudinal shift, was typically 1.3% from the measured one (91 crystals) and the entropy at 298 K 1.2% (62), with nine in ten within about 6 and 4%, but one soft polar mode was 30% too low."}, "notes": ["The force constants are from frozen waves at 13 distinct wavevectors, on a superlattice that is at least 16 Å across.", "The LO–TO splitting is from Born charges and ε∞ found by perturbation theory with r²SCAN.", "The optical frequencies at Γ are without the shift of the longitudinal modes.", "The sums over the modes are given whether or not the crystal survives to each temperature, and leave out anharmonicity and thermal expansion.", "An instability between the calculated wavevectors could be missed, as could a weak one to a uniform strain.", "The Debye temperature is that of a Debye spectrum with the same mean frequency, and can lie far from the usual one, which rests on the sound waves.", "The dispersion's lines are in the reciprocal axes of the conventional cell, and run from Γ up to the wave that doubles the primitive cell. A point with * is interpolated, which is least sure for the lowest branches, and can make a real mode imaginary. At ζ = 0 the longitudinal modes have their shift for that direction."], "values": {"has_imaginary_modes": false, "highest_frequency_cm-1": 1368, "optical_frequencies_at_gamma_cm-1": [152, 152, 162, 257, 419, 419, 844, 844, 1286], "highest_longitudinal_frequency_at_gamma_cm-1": 1356, "frequencies_at_zone_boundary_cm-1": {"L": [92, 93, 116, 164, 168, 233, 343, 362, 394, 857, 886, 1286], "A": [93, 93, 127, 127, 132, 163, 267, 422, 422, 868, 868, 1368], "M": [99, 102, 124, 161, 171, 229, 340, 364, 395, 856, 914, 1297]}, "dispersion_cm-1": {"(ζ, 0, 0)": {"ζ = 0": [0, 0, 0, 152, 160, 162, 257, 419, 446, 844, 899, 1286], "ζ = 1/8*": [40, 43, 74, 154, 160, 172, 257, 414, 440, 846, 906, 1288], "ζ = 1/4": [74, 75, 115, 161, 162, 202, 267, 403, 423, 851, 915, 1292], "ζ = 3/8*": [92, 96, 124, 163, 168, 224, 303, 394, 396, 854, 916, 1296], "ζ = 1/2": [99, 102, 124, 161, 171, 229, 340, 364, 395, 856, 914, 1297]}, "(ζ, ζ, 0)": {"ζ = 0": [0, 0, 0, 152, 160, 162, 257, 419, 446, 844, 899, 1286], "ζ = 1/6*": [71, 96, 120, 159, 178, 205, 271, 401, 413, 852, 914, 1293], "ζ = 1/4": [90, 105, 124, 170, 199, 224, 301, 369, 400, 856, 905, 1297], "ζ = 1/3*": [96, 102, 121, 177, 209, 229, 326, 337, 398, 856, 896, 1298], "ζ = 1/2": [99, 102, 124, 161, 171, 229, 340, 364, 395, 856, 914, 1297]}, "(0, 0, ζ)": {"ζ = 0": [0, 0, 0, 152, 152, 202, 262, 419, 419, 844, 844, 1356], "ζ = 1/8*": [31, 31, 41, 150, 150, 199, 263, 420, 420, 848, 848, 1358], "ζ = 1/4": [59, 59, 79, 143, 143, 190, 265, 421, 421, 857, 857, 1362], "ζ = 3/8*": [82, 82, 113, 134, 134, 176, 266, 421, 421, 865, 865, 1366], "ζ = 1/2": [93, 93, 127, 127, 132, 163, 267, 422, 422, 868, 868, 1368]}}, "density_of_states": {"bin_width_cm-1": 100, "percent_of_modes": [14, 29, 12, 14, 7, 0, 0, 0, 14, 3, 0, 0, 6, 3]}, "mean_frequency_cm-1": 415, "mean_frequency_by_element_cm-1": {"Sr": 110, "Al": 284, "Si": 262, "H": 1005}, "debye_temperature_of_the_mean_frequency_K": 797, "widest_gap_cm-1": 398, "branch_groups": [{"branches": 6, "range_cm-1": [0, 233], "kinetic_energy_percent": {"Sr": 50, "Si": 27, "Al": 23}}, {"branches": 3, "range_cm-1": [257, 446], "kinetic_energy_percent": {"Al": 54, "Si": 45}}, {"branches": 2, "range_cm-1": [844, 917], "kinetic_energy_percent": {"H": 99}}, {"branches": 1, "range_cm-1": [1277, 1368], "kinetic_energy_percent": {"H": 98}}], "zero_point_energy_meV_per_atom": 77.2, "vibrational_free_energy_meV_per_atom": {"50 K": 77, "100 K": 75, "200 K": 63, "298 K": 44, "600 K": -50, "1000 K": -227}, "vibrational_entropy_J_per_K_mol_atoms": {"50 K": 1.9, "100 K": 6.8, "200 K": 15.6, "298 K": 22.3, "600 K": 36.4, "1000 K": 48.2}, "isochoric_heat_capacity_J_per_K_mol_atoms": {"50 K": 4.4, "100 K": 9.9, "200 K": 15.3, "298 K": 18.1, "600 K": 22.1, "1000 K": 23.7}, "isochoric_specific_heat_at_298_K_J_per_g_K": 0.503, "mean_on_site_force_constant_N_per_m": {"Sr": 73, "Al": 157, "Si": 135, "H": 63}, "rms_displacement_along_one_axis_at_298_K_Å": {"Sr": 0.095, "Al": 0.086, "Si": 0.09, "H": 0.149}, "rms_displacement_along_one_axis_at_0_K_Å": {"Sr": 0.044, "Al": 0.052, "Si": 0.053, "H": 0.135}, "rms_displacement_by_axis_at_298_K_Å": {"Sr": {"c": 0.101, "perpendicular to c": 0.092}, "Al": {"c": 0.093, "perpendicular to c": 0.083}, "Si": {"c": 0.11, "perpendicular to c": 0.079}, "H": {"c": 0.139, "perpendicular to c": 0.155}}}, "structure": {"cell": {"a": 4.217, "c": 4.973}, "sites": [["Sr", "1a", 0, 0, 0], ["Al", "1b", "1/3", "2/3", 0.459], ["Si", "1c", "2/3", "1/3", 0.5534], ["H", "1b", "1/3", "2/3", 0.1099]], "relaxed_in": "r²SCAN", "starting_structure": "a calculated one from the Materials Project"}, "ground_state": {"method": "r²SCAN", "program": "dft", "energy_above_hull_meV_per_atom": 0, "magnetic_order": "none"}, "notes_on_the_results": {"notes": ["The zone's boundary is listed only where a wave doubles the cell. The softest mode there has 89% of its kinetic energy on Sr, and moves the atoms mostly along c. Sr moves furthest.", "The remaining notes are on the crystal's structure and ground state.", "At its size, the gap in r²SCAN is typically 20 to 40% too narrow, by our tests, and can be under half the real one."]}, "run_times": {"this_property": ["r²SCAN single point (4 atoms, 1,152 k-points): 11 s on 4 vCPUs (AMD EPYC).", "r²SCAN single point, 96 runs: from 9 s (4 atoms, 1,152 k-points) to 44 s (16 atoms, 288 k-points) on 16 vCPUs (AMD EPYC), summing to 37 min.", "r²SCAN DFPT permittivity and Born charges with their ground state (4 atoms, 448 k-points, further k-points of its own for the field's response): 34 s on 4 vCPUs (AMD EPYC).", "phonopy, phonon spectrum and thermal properties from given force constants (4 atoms): 1 s on 4 vCPUs (Intel Xeon).", "phonopy, phonon density of states from given force constants (4 atoms): 1 s on 4 vCPUs (Intel Xeon).", "phonopy, phonon dispersion from given force constants (4 atoms): 2 s on 4 vCPUs (Intel Xeon).", "Together these used 9.8 vCPU-hours."]}}